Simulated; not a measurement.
{"material": "amorphous Si₈₇Mg₁₃ oxynitride with 66% N", "nominal_atomic_percent": {"Mg": 5.4, "N": 38.57, "O": 19.87, "Si": 36.16}, "how_its_cells_were_made": "The learned potential PET-MAD-S 1.6 cooled 6 melts of about 100 atoms (starting temperature 3600 to 4100 K) at 80 to 90 K/ps, with its pressure corrected to DFT's, to 45% of their starting temperature, and then to 300 K in a few ps. VASP, in r²SCAN+rVV10 without spin, then relaxed each glass's atoms and volume at 0 K. Springs kept the hot anions from pairing. So fast a quench leaves more disorder than a real glass has, and the composition may really crystallise or unmix.", "cell": "Number 5 of 6. One cell's values scatter about the glass's.", "atoms_in_the_cell": {"Mg": 5, "N": 38, "O": 20, "Si": 36}, "structure": {"method": "A learned potential's quench, last relaxed in r²SCAN+rVV10 by our DFT code.", "cubic_cell_side_angstrom": 10.209, "positions_angstrom": {"Mg": [[0.48, 0.67, 7.22], [8.86, 6.02, 0.24], [6.16, 0.88, 1.69], [0.97, 3.7, 1.35], [6.14, 5.07, 9.72]], "N": [[6.14, 5.57, 5.77], [9.68, 2.91, 0.19], [4.23, 4.76, 0.34], [1.99, 1.63, 0.52], [4.16, 2.51, 8.91], [2.65, 9.0, 7.83], [4.93, 9.06, 3.48], [4.95, 0.49, 7.09], [7.45, 6.44, 8.9], [0.85, 5.65, 4.0], [7.52, 9.13, 9.03], [3.64, 1.74, 4.27], [5.02, 3.02, 6.23], [8.72, 6.62, 6.31], [7.9, 2.62, 2.61], [5.49, 3.83, 3.24], [2.3, 7.89, 3.11], [6.4, 1.46, 4.65], [1.51, 9.21, 0.26], [2.43, 1.72, 6.97], [9.82, 5.18, 8.65], [1.08, 7.91, 5.67], [7.42, 4.11, 7.67], [9.67, 0.23, 9.34], [8.1, 5.23, 3.67], [4.36, 5.0, 7.82], [1.77, 4.13, 9.24], [10.11, 10.17, 2.03], [2.6, 0.17, 2.65], [0.2, 7.79, 8.43], [9.67, 7.61, 3.32], [2.43, 6.75, 9.69], [2.71, 3.82, 2.62], [9.01, 7.97, 0.73], [7.58, 1.26, 7.38], [7.27, 1.52, 0.1], [4.35, 1.87, 1.49], [4.34, 6.17, 2.26]], "O": [[1.42, 3.29, 5.04], [5.26, 8.24, 8.03], [0.94, 2.2, 2.78], [1.1, 0.75, 4.88], [3.74, 8.27, 1.24], [1.9, 5.8, 7.17], [5.46, 7.06, 10.19], [3.18, 9.59, 5.33], [9.04, 0.79, 4.2], [7.31, 4.34, 1.02], [9.44, 9.48, 6.68], [8.43, 2.98, 5.4], [9.84, 2.66, 7.64], [9.94, 5.25, 1.64], [6.83, 9.37, 5.55], [7.5, 9.44, 2.7], [4.21, 10.19, 9.63], [3.29, 4.99, 5.06], [3.73, 7.25, 6.04], [6.93, 7.37, 4.05]], "Si": [[7.89, 0.61, 9.02], [5.13, 2.66, 4.54], [8.16, 2.71, 0.86], [0.61, 0.51, 0.44], [3.42, 5.73, 6.53], [4.24, 4.45, 2.13], [2.04, 4.47, 4.15], [2.6, 8.4, 6.21], [8.28, 2.76, 7.01], [3.68, 10.2, 3.95], [9.87, 7.96, 6.67], [1.77, 8.25, 9.11], [5.8, 4.42, 6.85], [9.19, 8.71, 9.45], [4.3, 9.53, 8.13], [2.27, 8.99, 1.75], [1.31, 5.74, 8.69], [6.58, 8.9, 4.01], [7.13, 4.18, 2.75], [3.95, 6.58, 0.51], [4.06, 1.97, 7.28], [9.05, 8.77, 2.18], [0.28, 0.88, 3.44], [6.44, 0.57, 6.25], [6.45, 7.79, 9.02], [1.0, 7.36, 4.08], [7.45, 6.2, 5.04], [3.53, 4.07, 9.12], [9.61, 5.84, 3.09], [3.69, 1.45, 10.19], [8.36, 5.65, 7.73], [7.98, 1.96, 4.19], [4.01, 7.68, 2.86], [2.72, 1.91, 2.24], [2.18, 1.9, 5.35], [0.12, 3.54, 8.98]]}}, "density": {"method": "The volume that VASP's r²SCAN+rVV10 gave after the learned potential's quench.", "known_error": "It was 4% from the measured density (root mean square) in 45 oxide glasses and dense films.", "g_per_cm3": 3.1}, "thermal_conductivity": {"method": "Calculated by the harmonic theory of Allen and Feldman, in r²SCAN+rVV10 without spin, by our plane-wave PAW DFT code. That relaxed the cell's atoms again at its volume, to 0.003 eV/Å, and found its force constants by perturbation theory, at 500 eV and Γ. They were interpolated to 4×4×4 wavevectors, with the long-ranged forces of the Born charges. A mode's diffusivity sums its couplings to the others by the heat flux, and we gave that sum's delta function a Gaussian's standard deviation of 1.7 meV, which is four spacings of the lower half of the modes. The modes have Bose–Einstein statistics, and the structure is frozen at every temperature. Anharmonicity, the long free paths of sound waves, any electrons' heat and a film's interfaces are left out.", "known_error": "It usually reads low, and it failed its check on films. For about 55 bulk oxide glasses at room temperature, it gave a median 0.8 of the measured value, and 0.65 to 1.1 for eight in ten. About a quarter of those were measured as diffusivities, which we multiplied by our own heat capacities. For 19 oxide and nitride films the median was 0.8 too, but that range was 0.5 to 1.6, and it predicted the changes between one laboratory's films no better than assuming none. In–Zn and In–Ga–Zn oxides read 0.45 to 0.75, and no oxide of Hf or Zr could be checked. Other temperatures are nearly unchecked, and the cold values can be much lower still, as Si₃N₄'s was at 100 K.", "cautions": ["Some of these results are doubtful; see the notes after them."], "at_300_k_w_per_m_k": 1.34, "along_x_y_and_z_at_300_k_w_per_m_k": [1.32, 1.37, 1.33], "by_temperature_w_per_m_k": {"100 K": 0.494, "150 K": 0.795, "200 K": 1.03, "250 K": 1.21, "300 K": 1.34, "400 K": 1.52, "500 K": 1.63, "600 K": 1.7}, "notes_on_the_results": {"cautions": ["In this cell, halving or doubling the Gaussian changes the value at 100 K by 11%."]}}, "dielectric_response": {"method": "Perturbation theory in r²SCAN+rVV10 by our DFT code, on a shifted 2×2×2 mesh, with the ions' part from the harmonic modes at Γ. One soft mode can dominate that part in a cell.", "known_error": "These weren't themselves checked against measurements. In 356 oxide cells both constants were a median 2% above those of a method in VASP, whose static constant erred by about 25% against measured oxides. That one was 1.6 to 1.8 times too high for five of nine films with much La or Zr, and only 0.4 to 0.6 of the four highest measured constants, those of Nb₂O₅, SrTa₂O₆, LaLuO₃ and a bismuth borate.", "electronic_dielectric_constant": 3.73, "static_dielectric_constant": 9.62, "mean_born_charges_e": {"Mg": 2.17, "N": -2.39, "O": -1.97, "Si": 3.32}}, "run_times": ["r²SCAN+rVV10 relaxation, perturbation theory with a field and Allen–Feldman sums in our DFT code (99 atoms): 346 s on 16 vCPUs (AMD EPYC)."]}